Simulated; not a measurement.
{"formula": "SrCaCdO2Cl2", "space_group": "Cm", "property": "refractive index and optical absorption", "method": {"name": "r²SCAN by independent particles, moved to HSE06's gap, without excitons, local fields, phonons or spin–orbit coupling", "program": "dft", "known_error": "In our tests on 54 crystals with direct gaps over 1.2 eV, it missed the refractive index measured below the gap by 3% on average, while Abbe numbers were about a quarter too high, and absorption near the edge was often only half the measured."}, "notes": ["The remaining notes are on the crystal's structure and ground state.", "The gap in r²SCAN is typically 20 to 30% too narrow, by our tests."], "values": {"refractive_index_at_long_wavelengths": 1.8, "electronic_permittivity": 3.25, "refractive_index_at_589_nm": 1.83, "refractive_index_at_589_nm_by_polarisation": {"at 43° from c": 1.82, "along b": 1.83, "at 12° from a": 1.85}, "birefringence_at_long_wavelengths": 0.019, "birefringence_at_589_nm": 0.022, "abbe_number": 37, "onset_of_direct_absorption_at_1_per_μm_eV": 5.05, "onset_above_band_gap_eV": 0.31, "onset_of_direct_absorption_at_10_per_μm_eV": 5.78, "direct_absorption_at_589_nm_per_μm": 0, "efficiency_of_an_ideal_solar_cell_0.5_μm_thick_by_direct_absorption_percent": 0.0}, "structure": {"cell": {"a": 12.408, "b": 3.874, "c": 7.132, "beta": 121.8}, "sites": [["Sr", "2a", 0, 0, 0], ["Ca", "2a", 0.4189, 0, 0.523], ["Cd", "2a", 0.202, 0, 0.7465], ["O", "2a", 0.022, 0, 0.6847], ["O", "2a", 0.3795, 0, 0.7995], ["Cl", "2a", 0.6059, 0, 0.3853], ["Cl", "2a", 0.7827, 0, 0.1348]], "relaxed_in": "r²SCAN", "starting_structure": "a calculated one from the Open Quantum Materials Database"}, "ground_state": {"method": "r²SCAN", "program": "dft", "energy_above_hull_meV_per_atom": 77, "magnetic_order": "none"}, "notes_on_the_results": {"notes": ["Every transition is moved up by 0.87 eV, which makes the least direct gap 5.00 eV, as in HSE06. The band gap in HSE06 is 4.74 eV, and without phonons nothing is absorbed between the two.", "The transition across r²SCAN's least direct gap, at Γ, is allowed: its Kane energy 2|p|²/m is 1.49 eV, as a mean over polarisations. That is summed over the 2 transitions within about 0.03 eV of the lowest. Another strong transition lies only 0.10 eV higher, and isn't counted.", "Some polarisation reaches 1 per μm at 5.01 eV, and at 5.53 eV all of them do, a spread of 0.53 eV. The first polarisation lies at 8° from c and the last at 42° from a, 88° apart.", "Up to 12 eV, the mean ε₂, smoothed by 0.1 eV, has a peak of 4.6 at 9.7 eV.", "The onsets share the error of HSE06's gap. In our tests on crystals other than halides to which it gave 4 to 6 eV, HSE06 missed 14 measured band gaps by 0.4 eV on average, nearly always too narrow, and 28 edges of absorption by as much, either way."]}, "run_times": {"this_property": ["HSE06 single point with band energies (7 atoms, 45 k-points, bands at 6 k-points): 8 s on 16 vCPUs (AMD EPYC).", "r²SCAN single point with independent-particle optics (7 atoms, 135 k-points, 72 bands, k·p interpolation between the k-points): 78 s on 4 vCPUs (Intel Xeon).", "r²SCAN single point with independent-particle optics (7 atoms, 135 k-points, 1 k-point for the optics, 26 empty bands): 24 s on 4 vCPUs (Intel Xeon).", "Together these used 8.9 vCPU-minutes."]}}